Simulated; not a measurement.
{"material": "amorphous P₀.₆Al₀.₄O₂.₁ on GaN", "family": "amorphous insulators on GaN and silicon carbide", "design": {"channel": "GaN", "host": "P", "guest": "Al", "share": 0.4, "nitrogen": 0}, "what": "one periodic stack of amorphous P₀.₆Al₀.₄O₂.₁ and GaN(0001), with two interfaces", "formula": "Al16Ga120H18N120O93P24", "method": "Quenched from the melt with the learned potential PET-MAD, and partly relaxed in r²SCAN with the channel's inner planes held. The barriers use this stack's line-up, HSE06 edges for the channel, and dielectric-dependent PBE0 edges for the vibrating glass. The channel is two mirrored halves, whose backs are capped with hydrogen and face each other across a gap.", "check_against_measurements": {"summary": "Barriers for holes were compared with 18 photoemission values from three groups, mostly of simple oxides on GaN. A change of insulator within one group's values was 0.63 eV off, against 1.03 eV for predicting no change, but among the metal oxides alone it was hardly better than predicting no change. Barriers for electrons failed the same check (1.6 eV off, no better than no change), and oxynitrides, the interface's own dipole and the other properties are unchecked.", "properties": {"barrier for holes": {"bar": "missed, with an error in a change of 0.63 eV, where 0.5 was allowed and predicting no change gives 1.03", "least_change_taken_as_resolved": "0.65 eV"}}, "failed": {"barrier for electrons": "an error in a change of 1.63 eV, against a bar of 0.50 and 1.60 for predicting no change"}}, "known_limit": "Against 12 measured cases on GaN and SiC, ten of this method's conduction edges were within about 0.8 eV, as often high as low. MgO's was about 3 eV too low, and that of an oxide of Al and Ti 1.5 eV too high. So a change in the barrier for electrons between insulators was no better than predicting none.", "caveats": ["By our own rule, a cell is partly crystallised if its cations' strongest Bragg peak is over half a perfect crystal's. Glassy ones have 0.15 to 0.4 of it, and some lie between.", "The hybrid's gaps of these glasses can miss those of real films by about 2 eV either way. Silica's is 9.9 eV against a measured 8.9 (Afanas'ev and Stesmans, 2000), and MgO's barriers on GaN are 2.3 eV for holes and 0.1 for electrons, against a measured 1.2 and 2.8 (Supardan and colleagues, 2019)."], "quench_ps": 13.8, "partly_crystallised": false, "strongest_bragg_peak_of_the_cations": 0.263, "barriers_ev": {"electrons": 2.195, "holes": 3.893}, "r2scan_gap_at_one_k_point_ev": 0.136, "largest_force_left_ev_angstrom": 0.099, "structure_from_learned_potential": {"lattice_angstrom": [[9.567, 5.524, 0.0], [-9.567, 5.524, 0.0], [0.0, 0.0, 48.28]], "sites_fractional": [["Ga", 0.9981, 0.4989, 0.58], ["Ga", 0.1535, 0.8338, 0.5838], ["Ga", 0.9888, 0.0098, 0.5813], ["Ga", 0.162, 0.3396, 0.5843], ["Ga", 0.3291, 0.6667, 0.581], ["Ga", 0.3319, 0.1651, 0.5813], ["Ga", 0.4957, 0.4936, 0.5824], ["Ga", 0.6617, 0.8289, 0.5808], ["Ga", 0.5029, 0.9979, 0.5817], ["Ga", 0.668, 0.3342, 0.5812], ["Ga", 0.8296, 0.6669, 0.5801], ["Ga", 0.8422, 0.1663, 0.5863], ["N", 0.1621, 0.6705, 0.5688], ["N", 0.3295, 0.9949, 0.5703], ["N", 0.1667, 0.1721, 0.5696], ["N", 0.3333, 0.5015, 0.5688], ["N", 0.4953, 0.8308, 0.5674], ["N", 0.4992, 0.3301, 0.5679], ["N", 0.6591, 0.6584, 0.5679], ["N", 0.821, 0.9978, 0.5658], ["N", 0.6681, 0.1661, 0.5694], ["N", 0.8315, 0.5016, 0.5667], ["N", 0.9944, 0.8408, 0.5679], ["N", 0.9963, 0.3314, 0.5677], ["Ga", 0.1658, 0.6675, 0.528], ["Ga", 0.3329, 0.9987, 0.5286], ["Ga", 0.1663, 0.1679, 0.5285], ["Ga", 0.3332, 0.4998, 0.5282], ["Ga", 0.5001, 0.8334, 0.5275], ["Ga", 0.5007, 0.3334, 0.5277], ["Ga", 0.6653, 0.6654, 0.5277], ["Ga", 0.8316, 0.0006, 0.5271], ["Ga", 0.6685, 0.1665, 0.5288], ["Ga", 0.8329, 0.5, 0.5272], ["Ga", 0.9994, 0.8349, 0.5278], ["Ga", 0.9986, 0.3315, 0.5281], ["N", 0.0, 0.5, 0.5141], ["N", 0.1667, 0.8333, 0.5141], ["N", 0.0, 0.0, 0.5141], ["N", 0.1667, 0.3333, 0.5141], ["N", 0.3333, 0.6667, 0.5141], ["N", 0.3333, 0.1667, 0.5141], ["N", 0.5, 0.5, 0.5141], ["N", 0.6667, 0.8333, 0.5141], ["N", 0.5, 0.0, 0.5141], ["N", 0.6667, 0.3333, 0.5141], ["N", 0.8333, 0.6667, 0.5141], ["N", 0.8333, 0.1667, 0.5141], ["Ga", 0.0, 0.5, 0.4736], ["Ga", 0.1667, 0.8333, 0.4736], ["Ga", 0.0, 0.0, 0.4736], ["Ga", 0.1667, 0.3333, 0.4736], ["Ga", 0.3333, 0.6667, 0.4736], ["Ga", 0.3333, 0.1667, 0.4736], ["Ga", 0.5, 0.5, 0.4736], ["Ga", 0.6667, 0.8333, 0.4736], ["Ga", 0.5, 0.0, 0.4736], ["Ga", 0.6667, 0.3333, 0.4736], ["Ga", 0.8333, 0.6667, 0.4736], ["Ga", 0.8333, 0.1667, 0.4736], ["N", 0.1667, 0.6667, 0.4603], ["N", 0.3333, 1.0, 0.4603], ["N", 0.1667, 0.1667, 0.4603], ["N", 0.3333, 0.5, 0.4603], ["N", 0.5, 0.8333, 0.4603], ["N", 0.5, 0.3333, 0.4603], ["N", 0.6667, 0.6667, 0.4603], ["N", 0.8333, 1.0, 0.4603], ["N", 0.6667, 0.1667, 0.4603], ["N", 0.8333, 0.5, 0.4603], ["N", 0.0, 0.8333, 0.4603], ["N", 1.0, 0.3333, 0.4603], ["Ga", 0.1667, 0.6667, 0.4198], ["Ga", 0.3333, 1.0, 0.4198], ["Ga", 0.1667, 0.1667, 0.4198], ["Ga", 0.3333, 0.5, 0.4198], ["Ga", 0.5, 0.8333, 0.4198], ["Ga", 0.5, 0.3333, 0.4198], ["Ga", 0.6667, 0.6667, 0.4198], ["Ga", 0.8333, 1.0, 0.4198], ["Ga", 0.6667, 0.1667, 0.4198], ["Ga", 0.8333, 0.5, 0.4198], ["Ga", 0.0, 0.8333, 0.4198], ["Ga", 1.0, 0.3333, 0.4198], ["N", 0.0, 0.5, 0.4065], ["N", 0.1667, 0.8333, 0.4065], ["N", 0.0, 0.0, 0.4065], ["N", 0.1667, 0.3333, 0.4065], ["N", 0.3333, 0.6667, 0.4065], ["N", 0.3333, 0.1667, 0.4065], ["N", 0.5, 0.5, 0.4065], ["N", 0.6667, 0.8333, 0.4065], ["N", 0.5, 0.0, 0.4065], ["N", 0.6667, 0.3333, 0.4065], ["N", 0.8333, 0.6667, 0.4065], ["N", 0.8333, 0.1667, 0.4065], ["Ga", 0.0, 0.5, 0.366], ["Ga", 0.1667, 0.8333, 0.366], ["Ga", 0.0, 0.0, 0.366], ["Ga", 0.1667, 0.3333, 0.366], ["Ga", 0.3333, 0.6667, 0.366], ["Ga", 0.3333, 0.1667, 0.366], ["Ga", 0.5, 0.5, 0.366], ["Ga", 0.6667, 0.8333, 0.366], ["Ga", 0.5, 0.0, 0.366], ["Ga", 0.6667, 0.3333, 0.366], ["Ga", 0.8333, 0.6667, 0.366], ["Ga", 0.8333, 0.1667, 0.366], ["N", 0.1667, 0.6667, 0.3527], ["N", 0.3333, 1.0, 0.3527], ["N", 0.1667, 0.1667, 0.3527], ["N", 0.3333, 0.5, 0.3527], ["N", 0.5, 0.8333, 0.3527], ["N", 0.5, 0.3333, 0.3527], ["N", 0.6667, 0.6667, 0.3527], ["N", 0.8333, 1.0, 0.3527], ["N", 0.6667, 0.1667, 0.3527], ["N", 0.8333, 0.5, 0.3527], ["N", 0.0, 0.8333, 0.3527], ["N", 1.0, 0.3333, 0.3527], ["H", 0.3333, 1.0, 0.3316], ["H", 0.1667, 0.1667, 0.3316], ["H", 0.3333, 0.5, 0.3316], ["H", 0.5, 0.8333, 0.3316], ["H", 0.6667, 0.6667, 0.3316], ["H", 0.6667, 0.1667, 0.3316], ["H", 0.8333, 0.5, 0.3316], ["H", 0.0, 0.8333, 0.3316], ["H", 1.0, 0.3333, 0.3316], ["Ga", 0.9991, 0.5018, 0.9991], ["Ga", 0.1744, 0.839, 0.9978], ["Ga", 0.0072, 0.0021, 0.9988], ["Ga", 0.1703, 0.3347, 0.0065], ["Ga", 0.3365, 0.668, 0.9965], ["Ga", 0.3374, 0.1733, 0.0025], ["Ga", 0.5105, 0.5042, 0.0023], ["Ga", 0.6719, 0.8365, 0.9996], ["Ga", 0.5043, 0.9992, 0.0008], ["Ga", 0.6686, 0.333, 0.0014], ["Ga", 0.8406, 0.6713, 0.0026], ["Ga", 0.8356, 0.1656, 0.0017], ["N", 0.1696, 0.6671, 0.0115], ["N", 0.3401, 0.0067, 0.0132], ["N", 0.1707, 0.1697, 0.0148], ["N", 0.3398, 0.5025, 0.0124], ["N", 0.5001, 0.8301, 0.0132], ["N", 0.5059, 0.338, 0.0152], ["N", 0.6739, 0.673, 0.0142], ["N", 0.8416, 0.0023, 0.0136], ["N", 0.6693, 0.1672, 0.0142], ["N", 0.8325, 0.5004, 0.0141], ["N", 0.0092, 0.8379, 0.0136], ["N", 0.0034, 0.3352, 0.0135], ["Ga", 0.1674, 0.6672, 0.0524], ["Ga", 0.334, 0.0, 0.0536], ["Ga", 0.1664, 0.1653, 0.0549], ["Ga", 0.3356, 0.5026, 0.0541], ["Ga", 0.4998, 0.8324, 0.0533], ["Ga", 0.5011, 0.3339, 0.0548], ["Ga", 0.6685, 0.6687, 0.0543], ["Ga", 0.8347, 0.9998, 0.0536], ["Ga", 0.6663, 0.1664, 0.0542], ["Ga", 0.8331, 0.4998, 0.0541], ["Ga", 0.0024, 0.8348, 0.0536], ["Ga", 0.9989, 0.3337, 0.0544], ["N", 0.0, 0.5, 0.0671], ["N", 0.1667, 0.8333, 0.0671], ["N", 0.0, 0.0, 0.0671], ["N", 0.1667, 0.3333, 0.0671], ["N", 0.3333, 0.6667, 0.0671], ["N", 0.3333, 0.1667, 0.0671], ["N", 0.5, 0.5, 0.0671], ["N", 0.6667, 0.8333, 0.0671], ["N", 0.5, 0.0, 0.0671], ["N", 0.6667, 0.3333, 0.0671], ["N", 0.8333, 0.6667, 0.0671], ["N", 0.8333, 0.1667, 0.0671], ["Ga", 0.0, 0.5, 0.1076], ["Ga", 0.1667, 0.8333, 0.1076], ["Ga", 0.0, 0.0, 0.1076], ["Ga", 0.1667, 0.3333, 0.1076], ["Ga", 0.3333, 0.6667, 0.1076], ["Ga", 0.3333, 0.1667, 0.1076], ["Ga", 0.5, 0.5, 0.1076], ["Ga", 0.6667, 0.8333, 0.1076], ["Ga", 0.5, 0.0, 0.1076], ["Ga", 0.6667, 0.3333, 0.1076], ["Ga", 0.8333, 0.6667, 0.1076], ["Ga", 0.8333, 0.1667, 0.1076], ["N", 0.1667, 0.6667, 0.1208], ["N", 0.3333, 1.0, 0.1208], ["N", 0.1667, 0.1667, 0.1208], ["N", 0.3333, 0.5, 0.1208], ["N", 0.5, 0.8333, 0.1208], ["N", 0.5, 0.3333, 0.1208], ["N", 0.6667, 0.6667, 0.1208], ["N", 0.8333, 1.0, 0.1208], ["N", 0.6667, 0.1667, 0.1208], ["N", 0.8333, 0.5, 0.1208], ["N", 0.0, 0.8333, 0.1208], ["N", 1.0, 0.3333, 0.1208], ["Ga", 0.1667, 0.6667, 0.1614], ["Ga", 0.3333, 1.0, 0.1614], ["Ga", 0.1667, 0.1667, 0.1614], ["Ga", 0.3333, 0.5, 0.1614], ["Ga", 0.5, 0.8333, 0.1614], ["Ga", 0.5, 0.3333, 0.1614], ["Ga", 0.6667, 0.6667, 0.1614], ["Ga", 0.8333, 1.0, 0.1614], ["Ga", 0.6667, 0.1667, 0.1614], ["Ga", 0.8333, 0.5, 0.1614], ["Ga", 0.0, 0.8333, 0.1614], ["Ga", 1.0, 0.3333, 0.1614], ["N", 0.0, 0.5, 0.1746], ["N", 0.1667, 0.8333, 0.1746], ["N", 0.0, 0.0, 0.1746], ["N", 0.1667, 0.3333, 0.1746], ["N", 0.3333, 0.6667, 0.1746], ["N", 0.3333, 0.1667, 0.1746], ["N", 0.5, 0.5, 0.1746], ["N", 0.6667, 0.8333, 0.1746], ["N", 0.5, 0.0, 0.1746], ["N", 0.6667, 0.3333, 0.1746], ["N", 0.8333, 0.6667, 0.1746], ["N", 0.8333, 0.1667, 0.1746], ["Ga", 0.0, 0.5, 0.2152], ["Ga", 0.1667, 0.8333, 0.2152], ["Ga", 0.0, 0.0, 0.2152], ["Ga", 0.1667, 0.3333, 0.2152], ["Ga", 0.3333, 0.6667, 0.2152], ["Ga", 0.3333, 0.1667, 0.2152], ["Ga", 0.5, 0.5, 0.2152], ["Ga", 0.6667, 0.8333, 0.2152], ["Ga", 0.5, 0.0, 0.2152], ["Ga", 0.6667, 0.3333, 0.2152], ["Ga", 0.8333, 0.6667, 0.2152], ["Ga", 0.8333, 0.1667, 0.2152], ["N", 0.1667, 0.6667, 0.2284], ["N", 0.3333, 1.0, 0.2284], ["N", 0.1667, 0.1667, 0.2284], ["N", 0.3333, 0.5, 0.2284], ["N", 0.5, 0.8333, 0.2284], ["N", 0.5, 0.3333, 0.2284], ["N", 0.6667, 0.6667, 0.2284], ["N", 0.8333, 1.0, 0.2284], ["N", 0.6667, 0.1667, 0.2284], ["N", 0.8333, 0.5, 0.2284], ["N", 0.0, 0.8333, 0.2284], ["N", 1.0, 0.3333, 0.2284], ["H", 0.3333, 1.0, 0.2496], ["H", 0.1667, 0.1667, 0.2496], ["H", 0.3333, 0.5, 0.2496], ["H", 0.5, 0.8333, 0.2496], ["H", 0.6667, 0.6667, 0.2496], ["H", 0.6667, 0.1667, 0.2496], ["H", 0.8333, 0.5, 0.2496], ["H", 0.0, 0.8333, 0.2496], ["H", 1.0, 0.3333, 0.2496], ["O", 0.6162, 0.1587, 0.8811], ["O", 0.0185, 0.6075, 0.7064], ["Al", 0.8151, 0.9481, 0.6343], ["O", 0.477, 0.2558, 0.8475], ["Al", 0.0091, 0.2721, 0.8577], ["Al", 0.6137, 0.2116, 0.8467], ["O", 0.1145, 0.3538, 0.8864], ["O", 0.4418, 0.7933, 0.8119], ["O", 0.5012, 0.963, 0.7216], ["O", 0.9677, 0.1787, 0.7284], ["P", 0.8382, 0.3774, 0.6301], ["P", 0.0698, 0.7942, 0.8926], ["O", 0.7159, 0.0046, 0.6569], ["P", 0.3247, 0.7724, 0.8888], ["P", 0.5714, 0.9824, 0.6494], ["O", 0.5363, 0.6159, 0.9207], ["P", 0.0071, 0.0493, 0.8211], ["O", 0.5169, 0.9817, 0.9623], ["O", 0.7101, 0.1671, 0.7431], ["P", 0.5907, 0.5319, 0.9345], ["O", 0.0408, 0.4415, 0.7376], ["O", 0.6711, 0.8212, 0.6175], ["P", 0.9607, 0.7777, 0.6368], ["O", 0.1247, 0.9244, 0.7767], ["P", 0.8845, 0.3761, 0.8194], ["O", 0.3868, 0.6343, 0.773], ["O", 0.0165, 0.3954, 0.8332], ["O", 0.9715, 0.6992, 0.6615], ["O", 0.7426, 0.5844, 0.924], ["Al", 0.6119, 0.5644, 0.7861], ["Al", 0.1097, 0.3591, 0.7144], ["O", 0.1735, 0.7404, 0.8822], ["O", 0.759, 0.9342, 0.7177], ["O", 0.2883, 0.4021, 0.9236], ["O", 0.8448, 0.166, 0.8731], ["O", 0.3666, 0.2441, 0.9661], ["O", 0.5849, 0.5346, 0.9657], ["P", 0.8859, 0.7077, 0.9348], ["Al", 0.6767, 0.9961, 0.9489], ["O", 0.3414, 0.64, 0.9598], ["O", 0.5912, 0.2499, 0.8073], ["O", 0.4846, 0.3054, 0.6617], ["Al", 0.6766, 0.2279, 0.7758], ["O", 0.8356, 0.2421, 0.6221], ["P", 0.0834, 0.025, 0.7647], ["O", 0.8106, 0.293, 0.9135], ["O", 0.9801, 0.6238, 0.7565], ["O", 0.4958, 0.1098, 0.7631], ["O", 0.4058, 0.82, 0.8604], ["O", 0.1518, 0.4052, 0.6176], ["O", 0.0711, 0.1824, 0.8387], ["O", 0.0734, 0.0354, 0.9643], ["O", 0.5202, 0.5282, 0.7548], ["O", 0.862, 0.4106, 0.6613], ["O", 0.3339, 0.1672, 0.8038], ["P", 0.3951, 0.3068, 0.637], ["P", 0.5148, 0.7595, 0.7874], ["Al", 0.0698, 0.0036, 0.9298], ["O", 0.2612, 0.2869, 0.6507], ["O", 0.5184, 0.3745, 0.9252], ["O", 0.742, 0.4052, 0.7651], ["P", 0.1785, 0.1187, 0.707], ["O", 0.5596, 0.0344, 0.8332], ["Al", 0.5858, 0.8731, 0.7298], ["O", 0.0765, 0.1157, 0.7885], ["O", 0.8199, 0.2558, 0.7988], ["O", 0.4897, 0.6933, 0.7246], ["O", 0.4633, 0.8295, 0.6609], ["O", 0.3348, 0.7226, 0.6173], ["O", 0.4277, 0.1223, 0.9302], ["Al", 0.3642, 0.5831, 0.9287], ["O", 0.2018, 0.6802, 0.6615], ["O", 0.9224, 0.885, 0.6488], ["P", 0.8583, 0.542, 0.7757], ["O", 0.2233, 0.7025, 0.7417], ["O", 0.9403, 0.4573, 0.9644], ["O", 0.8555, 0.9674, 0.8191], ["O", 0.0992, 0.4067, 0.6807], ["O", 0.0138, 0.0063, 0.7031], ["Al", 0.4591, 0.1637, 0.6807], ["O", 0.1125, 0.153, 0.9105], ["P", 0.4147, 0.5698, 0.7441], ["O", 0.7932, 0.6288, 0.7852], ["P", 0.082, 0.5955, 0.7331], ["O", 0.9249, 0.5174, 0.8035], ["O", 0.6147, 0.2904, 0.9636], ["O", 0.2033, 0.2613, 0.7032], ["P", 0.3324, 0.6944, 0.648], ["O", 0.4704, 0.4425, 0.6204], ["O", 0.5294, 0.2015, 0.7144], ["Al", 0.1973, 0.4047, 0.6514], ["O", 0.9013, 0.8457, 0.9263], ["O", 0.5422, 0.0019, 0.6199], ["O", 0.7002, 0.3651, 0.6196], ["O", 0.2783, 0.453, 0.7356], ["O", 0.3223, 0.6418, 0.8977], ["O", 0.1577, 0.9322, 0.9083], ["P", 0.742, 0.1624, 0.8949], ["O", 0.2976, 0.9, 0.8245], ["P", 0.4718, 0.2774, 0.816], ["P", 0.1396, 0.3018, 0.9139], ["O", 0.1901, 0.1088, 0.7415], ["O", 0.9341, 0.9543, 0.7511], ["O", 0.3527, 0.5738, 0.6564], ["O", 0.9409, 0.08, 0.6127], ["O", 0.8068, 0.1577, 0.9639], ["O", 0.5089, 0.4254, 0.8085], ["O", 0.9683, 0.507, 0.6176], ["O", 0.7848, 0.3574, 0.8432], ["O", 0.6942, 0.0322, 0.9132], ["P", 0.429, 0.8973, 0.8316], ["O", 0.6024, 0.7067, 0.8009], ["O", 0.3584, 0.1758, 0.6196], ["O", 0.5913, 0.8807, 0.7679], ["O", 0.0489, 0.3069, 0.9372], ["O", 0.0889, 0.9754, 0.8292], ["O", 0.537, 0.0738, 0.6679], ["P", 0.9112, 0.0269, 0.7234], ["O", 0.9948, 0.6833, 0.9185], ["O", 0.9703, 0.7761, 0.8713], ["O", 0.8406, 0.677, 0.6179], ["O", 0.2704, 0.0738, 0.6935], ["O", 0.3917, 0.8842, 0.9101], ["O", 0.103, 0.8513, 0.6208], ["Al", 0.8998, 0.3165, 0.9446], ["P", 0.4818, 0.2527, 0.9472], ["Al", 0.2209, 0.9875, 0.8082], ["O", 0.894, 0.689, 0.9652], ["Al", 0.0202, 0.5729, 0.6703], ["O", 0.2235, 0.8664, 0.9619], ["P", 0.5558, 0.1095, 0.7339], ["Al", 0.3693, 0.9492, 0.9419], ["O", 0.6886, 0.8602, 0.9629]]}, "structure_after_r2scan": {"lattice_angstrom": [[9.567, 5.524, 0.0], [-9.567, 5.524, 0.0], [0.0, 0.0, 48.28]], "sites_fractional": [["Ga", 0.9991, 0.4994, 0.5793], ["Ga", 0.1551, 0.8346, 0.5831], ["Ga", 0.9903, 0.0098, 0.5806], ["Ga", 0.1633, 0.3384, 0.5835], ["Ga", 0.3298, 0.6672, 0.5804], ["Ga", 0.3344, 0.1657, 0.5808], ["Ga", 0.4971, 0.4936, 0.5819], ["Ga", 0.6632, 0.829, 0.5798], ["Ga", 0.5041, 0.9981, 0.5809], ["Ga", 0.6694, 0.3345, 0.5806], ["Ga", 0.831, 0.6674, 0.5796], ["Ga", 0.8428, 0.1659, 0.5852], ["N", 0.1629, 0.671, 0.5685], ["N", 0.331, 0.9953, 0.57], ["N", 0.1686, 0.1716, 0.5693], ["N", 0.3347, 0.502, 0.5687], ["N", 0.4961, 0.8306, 0.5671], ["N", 0.501, 0.3308, 0.5676], ["N", 0.6605, 0.6583, 0.5677], ["N", 0.8222, 0.9982, 0.5652], ["N", 0.6692, 0.1665, 0.569], ["N", 0.8329, 0.5023, 0.5666], ["N", 0.9956, 0.8412, 0.5677], ["N", 0.9978, 0.332, 0.5675], ["Ga", 0.166, 0.6676, 0.5278], ["Ga", 0.333, 0.9988, 0.5283], ["Ga", 0.1668, 0.168, 0.5283], ["Ga", 0.3335, 0.4999, 0.5281], ["Ga", 0.5001, 0.8333, 0.5273], ["Ga", 0.5009, 0.3336, 0.5275], ["Ga", 0.6655, 0.6653, 0.5275], ["Ga", 0.8318, 0.0005, 0.5266], ["Ga", 0.6685, 0.1667, 0.5285], ["Ga", 0.833, 0.5002, 0.527], ["Ga", 0.9994, 0.8349, 0.5276], ["Ga", 0.9989, 0.3316, 0.5278], ["N", 0.0, 0.5, 0.5141], ["N", 0.1667, 0.8333, 0.5141], ["N", 0.0, 0.0, 0.5141], ["N", 0.1667, 0.3333, 0.5141], ["N", 0.3333, 0.6667, 0.5141], ["N", 0.3333, 0.1667, 0.5141], ["N", 0.5, 0.5, 0.5141], ["N", 0.6667, 0.8333, 0.5141], ["N", 0.5, 0.0, 0.5141], ["N", 0.6667, 0.3333, 0.5141], ["N", 0.8333, 0.6667, 0.5141], ["N", 0.8333, 0.1667, 0.5141], ["Ga", 0.0, 0.5, 0.4736], ["Ga", 0.1667, 0.8333, 0.4736], ["Ga", 0.0, 0.0, 0.4736], ["Ga", 0.1667, 0.3333, 0.4736], ["Ga", 0.3333, 0.6667, 0.4736], ["Ga", 0.3333, 0.1667, 0.4736], ["Ga", 0.5, 0.5, 0.4736], ["Ga", 0.6667, 0.8333, 0.4736], ["Ga", 0.5, 0.0, 0.4736], ["Ga", 0.6667, 0.3333, 0.4736], ["Ga", 0.8333, 0.6667, 0.4736], ["Ga", 0.8333, 0.1667, 0.4736], ["N", 0.1667, 0.6667, 0.4603], ["N", 0.3333, 1.0, 0.4603], ["N", 0.1667, 0.1667, 0.4603], ["N", 0.3333, 0.5, 0.4603], ["N", 0.5, 0.8333, 0.4603], ["N", 0.5, 0.3333, 0.4603], ["N", 0.6667, 0.6667, 0.4603], ["N", 0.8333, 1.0, 0.4603], ["N", 0.6667, 0.1667, 0.4603], ["N", 0.8333, 0.5, 0.4603], ["N", 0.0, 0.8333, 0.4603], ["N", 1.0, 0.3333, 0.4603], ["Ga", 0.1667, 0.6667, 0.4198], ["Ga", 0.3333, 1.0, 0.4198], ["Ga", 0.1667, 0.1667, 0.4198], ["Ga", 0.3333, 0.5, 0.4198], ["Ga", 0.5, 0.8333, 0.4198], ["Ga", 0.5, 0.3333, 0.4198], ["Ga", 0.6667, 0.6667, 0.4198], ["Ga", 0.8333, 1.0, 0.4198], ["Ga", 0.6667, 0.1667, 0.4198], ["Ga", 0.8333, 0.5, 0.4198], ["Ga", 0.0, 0.8333, 0.4198], ["Ga", 1.0, 0.3333, 0.4198], ["N", 0.0, 0.5, 0.4065], ["N", 0.1667, 0.8333, 0.4065], ["N", 0.0, 0.0, 0.4065], ["N", 0.1667, 0.3333, 0.4065], ["N", 0.3333, 0.6667, 0.4065], ["N", 0.3333, 0.1667, 0.4065], ["N", 0.5, 0.5, 0.4065], ["N", 0.6667, 0.8333, 0.4065], ["N", 0.5, 0.0, 0.4065], ["N", 0.6667, 0.3333, 0.4065], ["N", 0.8333, 0.6667, 0.4065], ["N", 0.8333, 0.1667, 0.4065], ["Ga", 0.0, 0.5, 0.366], ["Ga", 0.1667, 0.8333, 0.366], ["Ga", 0.0, 0.0, 0.366], ["Ga", 0.1667, 0.3333, 0.366], ["Ga", 0.3333, 0.6667, 0.366], ["Ga", 0.3333, 0.1667, 0.366], ["Ga", 0.5, 0.5, 0.366], ["Ga", 0.6667, 0.8333, 0.366], ["Ga", 0.5, 0.0, 0.366], ["Ga", 0.6667, 0.3333, 0.366], ["Ga", 0.8333, 0.6667, 0.366], ["Ga", 0.8333, 0.1667, 0.366], ["N", 0.1667, 0.6667, 0.3527], ["N", 0.3333, 1.0, 0.3527], ["N", 0.1667, 0.1667, 0.3527], ["N", 0.3333, 0.5, 0.3527], ["N", 0.5, 0.8333, 0.3527], ["N", 0.5, 0.3333, 0.3527], ["N", 0.6667, 0.6667, 0.3527], ["N", 0.8333, 1.0, 0.3527], ["N", 0.6667, 0.1667, 0.3527], ["N", 0.8333, 0.5, 0.3527], ["N", 0.0, 0.8333, 0.3527], ["N", 1.0, 0.3333, 0.3527], ["H", 0.3333, 1.0, 0.3316], ["H", 0.1667, 0.1667, 0.3316], ["H", 0.3333, 0.5, 0.3316], ["H", 0.5, 0.8333, 0.3316], ["H", 0.6667, 0.6667, 0.3316], ["H", 0.6667, 0.1667, 0.3316], ["H", 0.8333, 0.5, 0.3316], ["H", 0.0, 0.8333, 0.3316], ["H", 1.0, 0.3333, 0.3316], ["Ga", 0.0018, 0.499, 0.9974], ["Ga", 0.1709, 0.8437, 0.9963], ["Ga", 0.0035, 0.0037, 0.0002], ["Ga", 0.1679, 0.3325, 0.0057], ["Ga", 0.3355, 0.6692, 0.9965], ["Ga", 0.3346, 0.1726, 0.002], ["Ga", 0.5081, 0.5041, 0.0022], ["Ga", 0.6702, 0.8347, 0.9994], ["Ga", 0.5013, 0.9967, 0.0006], ["Ga", 0.6643, 0.3296, 0.0009], ["Ga", 0.8383, 0.6658, 0.0018], ["Ga", 0.8322, 0.1642, 0.0023], ["N", 0.1679, 0.6718, 0.0101], ["N", 0.3367, 0.0043, 0.0123], ["N", 0.1715, 0.1706, 0.0156], ["N", 0.3372, 0.5025, 0.0119], ["N", 0.4994, 0.8299, 0.0133], ["N", 0.504, 0.3374, 0.0147], ["N", 0.6738, 0.6709, 0.0138], ["N", 0.8369, 0.0007, 0.0141], ["N", 0.6645, 0.165, 0.0141], ["N", 0.8336, 0.4952, 0.0128], ["N", 0.0045, 0.8347, 0.0127], ["N", 0.0013, 0.3329, 0.0138], ["Ga", 0.167, 0.6681, 0.052], ["Ga", 0.3335, 0.9996, 0.0534], ["Ga", 0.167, 0.1662, 0.0553], ["Ga", 0.3348, 0.5022, 0.054], ["Ga", 0.4998, 0.8325, 0.0534], ["Ga", 0.5009, 0.3338, 0.0546], ["Ga", 0.6686, 0.6687, 0.0542], ["Ga", 0.8338, 0.9995, 0.054], ["Ga", 0.6656, 0.1662, 0.0543], ["Ga", 0.8335, 0.4989, 0.0536], ["Ga", 0.0017, 0.8339, 0.0534], ["Ga", 0.999, 0.3336, 0.0545], ["N", 0.0, 0.5, 0.0671], ["N", 0.1667, 0.8333, 0.0671], ["N", 0.0, 0.0, 0.0671], ["N", 0.1667, 0.3333, 0.0671], ["N", 0.3333, 0.6667, 0.0671], ["N", 0.3333, 0.1667, 0.0671], ["N", 0.5, 0.5, 0.0671], ["N", 0.6667, 0.8333, 0.0671], ["N", 0.5, 0.0, 0.0671], ["N", 0.6667, 0.3333, 0.0671], ["N", 0.8333, 0.6667, 0.0671], ["N", 0.8333, 0.1667, 0.0671], ["Ga", 0.0, 0.5, 0.1076], ["Ga", 0.1667, 0.8333, 0.1076], ["Ga", 0.0, 0.0, 0.1076], ["Ga", 0.1667, 0.3333, 0.1076], ["Ga", 0.3333, 0.6667, 0.1076], ["Ga", 0.3333, 0.1667, 0.1076], ["Ga", 0.5, 0.5, 0.1076], ["Ga", 0.6667, 0.8333, 0.1076], ["Ga", 0.5, 0.0, 0.1076], ["Ga", 0.6667, 0.3333, 0.1076], ["Ga", 0.8333, 0.6667, 0.1076], ["Ga", 0.8333, 0.1667, 0.1076], ["N", 0.1667, 0.6667, 0.1208], ["N", 0.3333, 1.0, 0.1208], ["N", 0.1667, 0.1667, 0.1208], ["N", 0.3333, 0.5, 0.1208], ["N", 0.5, 0.8333, 0.1208], ["N", 0.5, 0.3333, 0.1208], ["N", 0.6667, 0.6667, 0.1208], ["N", 0.8333, 1.0, 0.1208], ["N", 0.6667, 0.1667, 0.1208], ["N", 0.8333, 0.5, 0.1208], ["N", 0.0, 0.8333, 0.1208], ["N", 1.0, 0.3333, 0.1208], ["Ga", 0.1667, 0.6667, 0.1614], ["Ga", 0.3333, 1.0, 0.1614], ["Ga", 0.1667, 0.1667, 0.1614], ["Ga", 0.3333, 0.5, 0.1614], ["Ga", 0.5, 0.8333, 0.1614], ["Ga", 0.5, 0.3333, 0.1614], ["Ga", 0.6667, 0.6667, 0.1614], ["Ga", 0.8333, 1.0, 0.1614], ["Ga", 0.6667, 0.1667, 0.1614], ["Ga", 0.8333, 0.5, 0.1614], ["Ga", 0.0, 0.8333, 0.1614], ["Ga", 1.0, 0.3333, 0.1614], ["N", 0.0, 0.5, 0.1746], ["N", 0.1667, 0.8333, 0.1746], ["N", 0.0, 0.0, 0.1746], ["N", 0.1667, 0.3333, 0.1746], ["N", 0.3333, 0.6667, 0.1746], ["N", 0.3333, 0.1667, 0.1746], ["N", 0.5, 0.5, 0.1746], ["N", 0.6667, 0.8333, 0.1746], ["N", 0.5, 0.0, 0.1746], ["N", 0.6667, 0.3333, 0.1746], ["N", 0.8333, 0.6667, 0.1746], ["N", 0.8333, 0.1667, 0.1746], ["Ga", 0.0, 0.5, 0.2152], ["Ga", 0.1667, 0.8333, 0.2152], ["Ga", 0.0, 0.0, 0.2152], ["Ga", 0.1667, 0.3333, 0.2152], ["Ga", 0.3333, 0.6667, 0.2152], ["Ga", 0.3333, 0.1667, 0.2152], ["Ga", 0.5, 0.5, 0.2152], ["Ga", 0.6667, 0.8333, 0.2152], ["Ga", 0.5, 0.0, 0.2152], ["Ga", 0.6667, 0.3333, 0.2152], ["Ga", 0.8333, 0.6667, 0.2152], ["Ga", 0.8333, 0.1667, 0.2152], ["N", 0.1667, 0.6667, 0.2284], ["N", 0.3333, 1.0, 0.2284], ["N", 0.1667, 0.1667, 0.2284], ["N", 0.3333, 0.5, 0.2284], ["N", 0.5, 0.8333, 0.2284], ["N", 0.5, 0.3333, 0.2284], ["N", 0.6667, 0.6667, 0.2284], ["N", 0.8333, 1.0, 0.2284], ["N", 0.6667, 0.1667, 0.2284], ["N", 0.8333, 0.5, 0.2284], ["N", 0.0, 0.8333, 0.2284], ["N", 1.0, 0.3333, 0.2284], ["H", 0.3333, 1.0, 0.2496], ["H", 0.1667, 0.1667, 0.2496], ["H", 0.3333, 0.5, 0.2496], ["H", 0.5, 0.8333, 0.2496], ["H", 0.6667, 0.6667, 0.2496], ["H", 0.6667, 0.1667, 0.2496], ["H", 0.8333, 0.5, 0.2496], ["H", 0.0, 0.8333, 0.2496], ["H", 1.0, 0.3333, 0.2496], ["O", 0.6257, 0.1596, 0.8815], ["O", 0.0109, 0.5888, 0.7064], ["Al", 0.8169, 0.9477, 0.6337], ["O", 0.4813, 0.24, 0.846], ["Al", 0.0205, 0.2566, 0.8594], ["Al", 0.6194, 0.1977, 0.8468], ["O", 0.1424, 0.3121, 0.8863], ["O", 0.4561, 0.7868, 0.8117], ["O", 0.535, 0.9646, 0.72], ["O", 0.9884, 0.1663, 0.7293], ["P", 0.8416, 0.376, 0.6296], ["P", 0.0553, 0.7779, 0.891], ["O", 0.7145, 0.9963, 0.6565], ["P", 0.3033, 0.7489, 0.8882], ["P", 0.5712, 0.9749, 0.6486], ["O", 0.5055, 0.5992, 0.9192], ["P", 0.0072, 0.0315, 0.8186], ["O", 0.5043, 0.9757, 0.9615], ["O", 0.7385, 0.1698, 0.7427], ["P", 0.5758, 0.5321, 0.9338], ["O", 0.0523, 0.4305, 0.7366], ["O", 0.6753, 0.8203, 0.6164], ["P", 0.9641, 0.7814, 0.6365], ["O", 0.1312, 0.9018, 0.7771], ["P", 0.8973, 0.3672, 0.8212], ["O", 0.4008, 0.6331, 0.7718], ["O", 0.0261, 0.3872, 0.8366], ["O", 0.9738, 0.7035, 0.6616], ["O", 0.7288, 0.6021, 0.9222], ["Al", 0.6249, 0.5517, 0.7859], ["Al", 0.1269, 0.3487, 0.7147], ["O", 0.1578, 0.7236, 0.8788], ["O", 0.7805, 0.9259, 0.716], ["O", 0.2555, 0.3905, 0.9329], ["O", 0.8535, 0.1649, 0.8746], ["O", 0.366, 0.2312, 0.9648], ["O", 0.5701, 0.5348, 0.9647], ["P", 0.8797, 0.695, 0.935], ["Al", 0.6698, 0.9926, 0.9494], ["O", 0.3364, 0.6602, 0.9592], ["O", 0.5967, 0.2197, 0.8073], ["O", 0.4991, 0.3076, 0.6614], ["Al", 0.6961, 0.2165, 0.7761], ["O", 0.8367, 0.2404, 0.6214], ["P", 0.0958, 0.0045, 0.7641], ["O", 0.8166, 0.2951, 0.9142], ["O", 0.9907, 0.6089, 0.7571], ["O", 0.519, 0.1021, 0.7616], ["O", 0.3908, 0.7838, 0.8603], ["O", 0.1546, 0.3954, 0.6177], ["O", 0.0583, 0.1642, 0.8355], ["O", 0.0677, 0.0498, 0.9663], ["O", 0.5368, 0.5256, 0.7543], ["O", 0.8658, 0.4094, 0.6608], ["O", 0.342, 0.1435, 0.8022], ["P", 0.4071, 0.3065, 0.6369], ["P", 0.5296, 0.7504, 0.7875], ["Al", 0.1074, 0.9865, 0.9373], ["O", 0.2725, 0.2823, 0.6508], ["O", 0.5144, 0.3748, 0.9245], ["O", 0.7539, 0.3945, 0.7676], ["P", 0.2003, 0.111, 0.7075], ["O", 0.5583, 0.0125, 0.8372], ["Al", 0.6097, 0.8671, 0.7294], ["O", 0.0874, 0.099, 0.7869], ["O", 0.8391, 0.249, 0.7999], ["O", 0.5073, 0.6888, 0.7236], ["O", 0.4586, 0.8241, 0.6602], ["O", 0.3261, 0.7152, 0.6172], ["O", 0.439, 0.1259, 0.9276], ["Al", 0.3386, 0.5715, 0.9308], ["O", 0.1973, 0.6678, 0.6619], ["O", 0.9262, 0.8883, 0.6483], ["P", 0.8729, 0.5323, 0.7773], ["O", 0.2301, 0.6936, 0.7376], ["O", 0.9945, 0.4529, 0.9617], ["O", 0.8579, 0.9431, 0.8137], ["O", 0.1075, 0.3812, 0.681], ["O", 0.0363, 0.0019, 0.7019], ["Al", 0.4774, 0.1678, 0.6807], ["O", 0.1694, 0.1435, 0.9167], ["P", 0.4316, 0.5675, 0.7436], ["O", 0.8075, 0.62, 0.786], ["P", 0.087, 0.5816, 0.7317], ["O", 0.9427, 0.5092, 0.8047], ["O", 0.6209, 0.298, 0.962], ["O", 0.2297, 0.2553, 0.7054], ["P", 0.3284, 0.6869, 0.6477], ["O", 0.4777, 0.4419, 0.6202], ["O", 0.5584, 0.2019, 0.7135], ["Al", 0.2029, 0.3948, 0.6511], ["O", 0.9239, 0.8457, 0.9317], ["O", 0.5455, 0.9928, 0.6188], ["O", 0.7052, 0.3663, 0.6189], ["O", 0.2954, 0.4521, 0.7349], ["O", 0.2865, 0.6145, 0.899], ["O", 0.1546, 0.912, 0.9059], ["P", 0.7494, 0.1632, 0.896], ["O", 0.3002, 0.8791, 0.8242], ["P", 0.4796, 0.2543, 0.8144], ["P", 0.1426, 0.265, 0.9164], ["O", 0.2067, 0.0861, 0.7415], ["O", 0.9505, 0.9338, 0.7492], ["O", 0.3536, 0.5688, 0.6553], ["O", 0.9414, 0.0781, 0.6118], ["O", 0.7962, 0.1548, 0.9647], ["O", 0.5197, 0.4, 0.8048], ["O", 0.9723, 0.5057, 0.6172], ["O", 0.7885, 0.3477, 0.8428], ["O", 0.6939, 0.0307, 0.9139], ["P", 0.4296, 0.8762, 0.833], ["O", 0.6067, 0.6873, 0.8015], ["O", 0.3719, 0.178, 0.6189], ["O", 0.6133, 0.8703, 0.7681], ["O", 0.0043, 0.226, 0.9301], ["O", 0.0918, 0.9636, 0.8288], ["O", 0.5409, 0.0713, 0.6661], ["P", 0.9319, 0.0163, 0.7228], ["O", 0.9764, 0.662, 0.9163], ["O", 0.9545, 0.7629, 0.8702], ["O", 0.8453, 0.6796, 0.6176], ["O", 0.2916, 0.0681, 0.6931], ["O", 0.3757, 0.8669, 0.9084], ["O", 0.1054, 0.8527, 0.6204], ["Al", 0.9102, 0.3004, 0.9439], ["P", 0.4856, 0.252, 0.946], ["Al", 0.223, 0.9674, 0.8089], ["O", 0.8768, 0.6456, 0.9641], ["Al", 0.0157, 0.5748, 0.6697], ["O", 0.2081, 0.9035, 0.9576], ["P", 0.5849, 0.1092, 0.7328], ["Al", 0.3656, 0.9501, 0.9392], ["O", 0.6792, 0.8542, 0.9625]]}, "definitions": "The barrier for holes is the channel's valence edge less the insulator's, and that for electrons is the insulator's conduction edge less the channel's. By our own rule, the glass's valence edge passes over one filled level for every 20 anions, which in oxides usually puts it 0.2 to 0.7 eV under the highest, and with nitrogen can put it further. Its conduction edge passes over up to as many empty levels that are spread over fewer than ten atoms.", "run_times": ["r²SCAN and HSE06 on the channel's crystal (4 atoms): 11 s on 16 vCPUs (Intel Xeon).", "melt, quench and vibrations of the glass with PET-MAD, 6 runs (118 atoms): 1,364 to 1,932 s each on 4 vCPUs (AMD EPYC, Intel Xeon).", "r²SCAN relaxation of the glass in the DFT code, 6 runs (118 atoms): 126 to 935 s each on 16 vCPUs (AMD EPYC, Intel Xeon).", "levels of the glass in the DFT code, once with HSE06 and twice with dielectric-dependent PBE0, 6 runs (118 atoms): 244 to 458 s each on 16 vCPUs (AMD EPYC, Intel Xeon).", "melt and quench of the insulator on the channel with PET-MAD, 10 runs (301 atoms): 722 to 1,872 s each on 16 vCPUs (AMD EPYC, Intel Xeon).", "r²SCAN relaxation of the stack in the DFT code, 10 runs (391 atoms): 508 to 863 s each on 16 vCPUs (AMD EPYC, Intel Xeon)."]}